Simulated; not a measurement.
{"film": "amorphous In–Zn oxide (In:Zn = 5:1)", "defect": "one added H", "method": "Plane-wave PAW DFT in VASP 6.6.1, with the potentials In_d, Ga_d_GW, Zn, O and H, at 450 eV, in a periodic amorphous cell of about 72 metal atoms, made self-consistent at the one k-point (¼, ¼, ¼). Each run begins with a rough one in PBEsol, which in a charged cell gives a BRMIX warning, as it starts from neutral atoms. Every run is a single point at a structure that r²SCAN relaxed in our DFT code, in a cell that a learned potential had quenched. A defect's structure is a minimum from a search about one site. It needn't be the lowest there, nor its charge the stable one. The cell has one defect for about 100 O, and a uniform background cancels any charge. Its O are matched to the perfect film's by the least movement, which also names any vacant site, and a distance from the defect is from the nearest of that site and its H. r²SCAN and LAK are meta-GGAs, and HSE06 is a screened hybrid. A quadrupole coupling, as NMR sees it, is C_Q = eQV_zz/h, where V_zz is the largest principal value in size of the electric field gradient at the nucleus, with the atoms at rest and no spin. η is that tensor's asymmetry, from 0 to 1, and near 1 the sign of C_Q means little. Q is 2.85783 for ²H, −25.58 for ¹⁷O, 772 for ¹¹⁵In, 107 for ⁷¹Ga and 122 for ⁶⁷Zn, in mb (Pyykkö, Mol. Phys. 116, 1328, 2018), the last good to 8%. The cores are frozen, so their polarisation is left out. The atoms described are any H, any hydroxyl's O, the nearest metal to any H on metal and, where electrons are trapped, the nearby metal or pair of metals whose spheres gain most s electrons in r²SCAN. Beside an H, those must also match the metals that hold the electrons in our DFT code. If that leaves no O or no metal, the most changed one is added, which is that within 4 Å whose 1s level the defect moves most, up or down. In, Ga and Zn count as bonded to O within 2.65, 2.35 and 2.5 Å, and to H within 2.45, 2.2 and 2.25, and H to O within 1.3.", "film's_making": "The film is modelled by 7 cubic, periodic and stoichiometric cells of 174 atoms, with no surface and no hydrogen of their own. A learned potential cooled each from a melt, at 30 K/ps from 1,900 to 700 K, at no pressure. Most compositions were cooled more slowly, but those like this one then tend to crystallise. 1 more of this film's cells was dropped for beginning to crystallise. r²SCAN relaxed the cells to zero pressure, though a cube keeps a shear stress of about 1 GPa, and aged them: it put a vacancy (neutral, and +2) or a proton at each O, or a hydride beside each metal atom, relaxed, undid that and relaxed again, and kept any form that was over 0.04 eV lower with no O–O or metal–metal bond. A wider search can still find lower ones. A sputtered or ALD film isn't made so, and its structure may differ.", "known_errors": "Against PySCF's r²SCAN with all electrons in 11 small molecules, the gradients at In, Ga and Zn were on average 10 to 12% too small with the usual potentials, and 2 to 4% with semicore ones, which free the next s and p shells. With either they were about 4% too small at O, and 3% too large at H. In four cells of amorphous InGaZnO₄, semicore potentials raised In's by 10%, Ga's by 9% and Zn's by 4%. No value here is corrected for that. In five defects' cells with the usual potentials, a cutoff of 600 eV or four k-points moved an element's in r²SCAN by under 1% on average. No larger cell was tried, and no second code has repeated a film.", "lab_check": "Against seven measured couplings of Zn, Ga and O in crystalline oxides and hydroxides, r²SCAN's median miss was 20%, which misses our bar of 15%, LAK's 20% and HSE06's 18%. r²SCAN's were 20 to 26% too small at three Ga, 43% at the one Zn, and up to 17% too large at three O. With semicore potentials, which we tried afterwards, its median miss was 18%. We found none at In or H, or in a film.", "series": "Quadrupole couplings: added H atoms in amorphous In–Zn oxide (In:Zn = 5:1)", "cell": {"name": "cell 1, site 137", "atoms_with_no_defect": "In60 Zn12 O102", "side_Å": 13.3, "film's_density_g/cm³": 6.63}, "charge": "−1", "hydrogen_is": "H on metal", "atoms_within_4_Å_of_the_defect_or_described_below,_by_their_numbers_in_this_cell,_xyz_in_Å": "H 174: 0.00 0.00 0.00; In 39: 0.42 0.15 -1.82; In 35: 0.77 -1.20 1.45; O 159: 1.44 0.77 2.06; O 139: 1.46 2.02 -0.86; O 142: 0.31 -2.65 0.01; O 137: -2.39 -1.23 0.34; In 15: -2.23 0.51 1.47; In 27: 0.85 2.59 1.07; O 100: -1.07 -1.03 2.57; O 146: -0.77 -1.47 -2.47; O 113: -1.20 2.28 1.89; O 165: 2.06 -0.78 -2.59; In 21: -1.58 -2.84 -1.10; O 154: -0.22 1.70 -3.07; O 166: -1.88 2.99 -0.91; O 114: 3.83 -0.27 -0.45; Zn 64: -2.18 -2.62 1.88; O 73: 3.01 -1.62 1.94; In 52: 3.61 0.39 1.58; In 26: 0.06 3.49 -1.91", "about_this_form": ["This form came from a search for H on metal, which usually isn't the lowest at this charge: in r²SCAN a hydroxyl beside a metal–metal bond is often lower.", "The film doesn't go back once this defect is undone, so its changes include a lasting rearrangement."], "nuclei": [{"nucleus": "²H of atom 174", "is": "an H on metal", "neighbours_(and_how_many_O_each_metal_has)": "In at 1.87 Å (4 O), In at 2.03 Å (5 O); nearest O at 2.63 and 2.63 Å", "C_Q_MHz": {"r²SCAN": 0.049, "LAK": 0.051, "HSE06": 0.05}, "η": {"r²SCAN": 0.35, "LAK": 0.34, "HSE06": 0.37}}, {"nucleus": "¹⁷O of atom 114", "is": "the most changed O within 4 Å", "neighbours_(and_how_many_O_each_metal_has)": "In at 2.14 Å (6 O), In at 2.20 Å (5 O), In at 2.21 Å (6 O), In at 2.23 Å (6 O)", "from_the_defect_Å": 3.87, "in_the_perfect_film": "In at 2.08 Å (6 O), In at 2.08 Å (6 O), In at 2.12 Å (5 O), In at 2.50 Å (6 O)", "moved_from_there_Å": 0.37, "in_the_perfect_film_in_r²SCAN": {"C_Q_MHz": 2.87, "η": 0.78}, "C_Q_MHz": {"r²SCAN": -1.74, "LAK": -1.63, "HSE06": -1.84}, "η": {"r²SCAN": 0.74, "LAK": 0.75, "HSE06": 0.73}}, {"nucleus": "¹¹⁵In of atom 39", "is": "the nearest metal to an H on metal", "neighbours": "O at 2.04, 2.10, 2.11 and 2.34 Å; H at 1.87 Å; nearest metal In at 3.36 Å", "from_the_defect_Å": 1.87, "in_the_perfect_film": "O at 2.07, 2.08, 2.13, 2.14 and 2.38 Å; nearest metal In at 3.31 Å", "moved_from_there_Å": 0.46, "in_the_perfect_film_in_r²SCAN": {"C_Q_MHz": -231, "η": 0.61}, "C_Q_MHz": {"r²SCAN": 80, "LAK": 78, "HSE06": 82}, "η": {"r²SCAN": 0.4, "LAK": 0.41, "HSE06": 0.43}}], "other_atoms_within_4_Å": {"columns": "the atom (and its neighbours), its distance from the defect in Å, C_Q in MHz in the perfect film in r²SCAN, the same here in r²SCAN, LAK and HSE06, and η here in r²SCAN", "rows": ["In 35 (5 O and 1 H, was 6 O) 2.03 236 -162 -162 -174 0.22", "O 159 (In4) 2.63 2.95 2.88 2.76 2.95 0.84", "O 139 (In4) 2.64 2.10 -2.92 -2.77 -3.09 0.66", "O 142 (In3, was In3Zn) 2.67 3.97 4.13 -3.94 4.37 0.99", "O 137 (In3Zn, was In3) 2.71 5.37 3.38 3.13 3.58 0.89", "In 15 (5 O) 2.72 -279 -241 -239 -258 0.70", "In 27 (5 O) 2.93 134 205 203 215 0.60", "O 100 (In3Zn) 2.96 2.04 -2.22 -2.06 -2.37 0.66", "O 146 (In3) 2.97 3.71 4.62 4.23 4.84 0.26", "O 113 (In3, was In4) 3.20 -1.95 3.79 3.53 4.04 0.42", "O 165 (In3) 3.40 7.89 5.50 5.10 5.78 0.26", "In 21 (6 O, was 5 O) 3.43 224 199 196 210 0.72", "O 154 (In3) 3.52 3.61 3.33 3.16 3.45 0.42", "O 166 (In3) 3.65 4.68 3.75 3.40 3.98 0.86", "Zn 64 (5 O) 3.89 30.6 -15.2 -15.4 -15.7 0.43", "O 73 (In4) 3.93 2.70 -3.34 -3.20 -3.51 0.36", "In 52 (6 O) 3.96 336 241 238 252 0.53", "In 26 (6 O) 3.97 89 -114 -113 -120 0.67"]}, "run_times": ["r²SCAN ground state, with core levels and field gradients, in VASP, 2 runs (174 to 175 atoms): 456 to 740 s each on 16 vCPUs (AMD EPYC).", "LAK ground state, with core levels and field gradients, in VASP (175 atoms): 888 s on 16 vCPUs (AMD EPYC).", "HSE06 ground state, with core levels and field gradients, in VASP (175 atoms): 3,117 s on 16 vCPUs (AMD EPYC)."]}